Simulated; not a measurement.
{"formula": "Na2CdUSe4", "space_group": "P2/m", "property": "effective masses", "method": {"name": "r²SCAN+rVV10 without spin–orbit coupling or phonons, as the bare bands' conductivity masses, averaged over each edge's carriers at 300 K", "program": "The DFT code and BoltzTraP2 26.3.1"}, "notes": ["A carrier's mass is the harmonic mean over directions.", "The distance to the next band is the least at one k-point, among the states within 0.1 eV of the edge.", "A density-of-states mass is that of one band with both spins which would hold as many carriers.", "The moments are held in their order, which a real crystal may have lost at 300 K. Another order, even of nearly the same energy, can halve or double a heavy mass.", "Values are capped at 50 mₑ. A heavier mass is only rough, and the interpolation's noise can make it far too light.", "In reality an actinide's 5f bands are much changed by spin–orbit coupling and by correlation, which are left out, so the figures for any edge that is made of them are only a rough guide.", "Coordinates of k are in the reciprocal axes of the conventional cell.", "The remaining notes are on the crystal's structure and ground state.", "A partly filled 5f shell has several states in r²SCAN, and a calculation can end in one that is up to 0.1 eV per atom above the lowest, with another gap and another ranking of the magnetic orders.", "The ground state's moments on uranium are the spins alone, without the orbital moments that spin–orbit coupling brings. The real moments on uranium, and their order, may be quite different, or they may vanish.", "r²SCAN puts the filled 5f levels of uranium too high and the empty ones too low, so the real gap may be much wider than r²SCAN's.", "r²SCAN+rVV10 can choose the wrong magnetic order, or give one to a crystal that really has none."], "caution": "Some of these results are doubtful; see the notes after them.", "structure": {"cell": {"a": 6.972, "b": 4.145, "c": 7.307, "beta": 109.44}, "sites": [["Na", "1a", 0, 0, 0], ["Na", "1e", 0.5, 0.5, 0], ["Cd", "1f", 0, 0.5, 0.5], ["U", "1g", 0.5, 0, 0.5], ["Se", "2m", 0.2437, 0, 0.7266], ["Se", "2n", 0.2593, 0.5, 0.2611]], "relaxed_in": "r²SCAN+rVV10", "starting_structure": "a calculated one from the Alexandria database"}, "values": {"electron_mass_mₑ": 4.2, "electron_masses_by_direction_mₑ": {"along b": 2.5, "at 5° from a": 3.9, "at 5° from the normal to the ab plane": 18}, "electron_density_of_states_mass_mₑ": 4.0, "effective_density_of_conduction_states_at_300_K_per_cm3": 2e+20, "conduction_bottom_at": "zone-boundary point k = (0, 0.5, 0.5)", "distance_to_the_next_conduction_band_of_its_spin_eV": 0.15, "distance_to_the_conduction_bottom_of_the_other_spin_eV": 0.84, "hole_mass_mₑ": 1.8, "hole_masses_by_direction_mₑ": {"along b": 0.62, "at 9° from a": 30, "at 9° from the normal to the ab plane": "over 50"}, "hole_density_of_states_mass_mₑ": 3.7, "effective_density_of_valence_states_at_300_K_per_cm3": 1.8e+20, "valence_top_at": "Γ", "distance_to_the_next_valence_band_of_its_spin_eV": 0.42, "distance_to_the_valence_top_of_the_other_spin_eV": 1.03}, "ground_state": {"method": "r²SCAN+rVV10", "program": "dft", "energy_above_hull_meV_per_atom": 30, "magnetic_order": "ferromagnetic", "kind_of_order_is_decided_in_this_method": false}, "notes_on_the_results": {"notes": ["Holes, whose edge lies at Γ: 0.62 mₑ along b, 29.8 at 9° from a and 74 at 9° from the normal to the ab plane, with a harmonic mean of 1.81. Their density-of-states mass, that of one band with both spins which would hold as many carriers as all their valleys do, is 3.71 mₑ. At the edge's own wavevector, the next band of its spin lies 0.52 eV lower. Among the states within 0.1 eV of the edge, that vertical distance falls to about 0.42 eV. The other spin's edge lies about 1.03 eV lower.", "HSE06 puts the conduction bottom at zone-boundary point k = (0.5, 0.5, 0), so the electrons' masses may differ from these.", "HSE06 puts the valence top near k = (0.33, 0.2, 0.33), so the holes' masses may differ from these.", "The gap of these bands, 0.49 eV, is well under HSE06's, 2.32, so their edges may be other states than the real ones, or have other shapes.", "The remaining notes are on the crystal's structure and ground state.", "The magnetic order is undecided, since the runs disagree on how the lowest states rank."], "on_the_method": {"known_error": "We have no test on magnets or on bands as narrow as its electrons', whose masses depend strongly on the functional, and whose real carriers often hop as small polarons."}}, "run_times": {"this_property": ["r²SCAN+rVV10 single point with band energies, 5 runs (8 atoms, 240 k-points, spin-polarised): from 21 s (bands at 251 k-points) to 70 s (bands at 320 k-points) on 16 vCPUs, summing to 3.3 min.", "BoltzTraP2, band interpolation and Boltzmann transport (8 atoms, 4 bands, 577 irreducible k-points): 7 s on 4 vCPUs (AMD EPYC).", "Together these used 53 vCPU-minutes."]}}